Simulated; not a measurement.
{"formula": "YTiBO5", "space_group": "C2/c", "property": "electronic permittivity and Born charges", "method": {"name": "HSE06 perturbation theory, with the ions held, on the structure from r²SCAN", "program": "dft", "known_error": "In our tests of HSE06 on 19 crystals without moments, the electronic permittivity was typically 2% from the measured one, and at worst 35% too low."}, "notes": ["The indices and the reflectance, at normal incidence, hold well below the gap and above the vibrations, and the polarisability is by Clausius and Mossotti's relation. A single permittivity is a mean over directions, and the single index and the reflectance follow from the mean electronic permittivity. The principal indices are listed lowest first, and the birefringence is their spread.", "Tensors have x along a and y in the plane of a and b, and a Born tensor is that of the atom at its site's listed position, with a row for each direction of the field. An element's sites are numbered in the structure's order.", "The remaining notes are on the crystal's structure and ground state.", "In a wide-gap oxide of Ti, V, Nb, Ta, Mo or W, the gap in r²SCAN is typically 0 to 15% below the measured edge of absorption, by our tests."], "caution": "Some of these results are doubtful; see the notes after them.", "values": {"electronic_permittivity": 4.38, "refractive_index": 2.09, "principal_refractive_indices": [2.062, 2.083, 2.133], "birefringence": 0.071, "reflectance_below_the_gap": 0.125, "electronic_polarisability_Å3_per_formula_unit": 10.4, "electronic_permittivity_tensor": [[4.25, 0, -0.01], [0, 4.34, 0], [-0.01, 0, 4.55]], "born_charges_e": [{"site": "Y", "mean": 3.81, "tensor": [[3.76, 0, 0.29], [0, 4.28, 0], [0.38, 0, 3.39]]}, {"site": "Ti", "mean": 5.89, "tensor": [[5.53, -0.25, -0.77], [-0.04, 4.94, 0.32], [-0.36, 1.31, 7.22]]}, {"site": "B", "mean": 2.98, "tensor": [[2.7, 0, 0.49], [0, 3.42, 0], [-0.39, 0, 2.83]]}, {"site": "O1", "mean": -3.11, "tensor": [[-1.77, 0, 1.58], [0, -2.46, 0], [1.54, 0, -5.11]]}, {"site": "O2", "mean": -2.35, "tensor": [[-2.16, 0.35, 0.09], [0.22, -2.79, -0.66], [0.12, -0.64, -2.09]]}, {"site": "O3", "mean": -2.44, "tensor": [[-2.95, -0.49, -0.89], [-0.6, -2.3, -0.29], [-0.7, -0.29, -2.07]]}]}, "structure": {"cell": {"a": 6.247, "b": 8.375, "c": 6.775, "beta": 112.21}, "sites": [["Y", "4e", 0, 0.3424, 0.25], ["Ti", "4a", 0, 0, 0], ["B", "4e", 0, 0.6815, 0.25], ["O", "4e", 0, 0.0827, 0.25], ["O", "8f", 0.1044, 0.2181, 0.6277], ["O", "8f", 0.1717, 0.4279, 0.909]], "relaxed_in": "r²SCAN", "starting_structure": "a calculated one from the Alexandria database"}, "ground_state": {"method": "r²SCAN", "program": "dft", "energy_above_hull_meV_per_atom": 79, "magnetic_order": "none"}, "notes_on_the_results": {"notes": ["The structure's stability wasn't tested in HSE06. In r²SCAN a vibration at Γ is imaginary, at 85i cm⁻¹."]}, "run_times": {"this_property": ["HSE06 single point (16 atoms, 18 k-points): 10 s on 16 vCPUs (Intel Xeon).", "HSE06 DFPT permittivity and Born charges with their ground state (16 atoms, 18 k-points, further k-points of its own for the field's response): 54 s on 16 vCPUs (Intel Xeon).", "Together these used 17 vCPU-minutes."]}}